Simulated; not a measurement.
{"step": "Mo(N(CH3)2)3(NH3)* → Mo(N(CH3)2)2(NH3)* + N(CH3)2*", "face": "β-Mo₂N(001)", "about": "Part of a network of reactions for the thermal atomic layer deposition of Mo2N on itself. The slab was cut from the crystal at rev-vdW-DF2's lattice (a = 4.244, c = 7.987 Å), and is 10.3 Å thick, with its lowest 67% of atoms held and Mo and N outermost. In rev-vdW-DF2 it had the lowest surface energy of 12 endings with the film's own formula, of 8 low-index faces that aren't polar, each in its smallest cell. In rev-vdW-DF2's tests of this slab with Cl, CO and an adatom, a finer k-mesh than the energies' moved an energy of adsorption by up to 0.03 eV (1.3%), a wider cell (where the site was the same) by 0.01 eV (0.4%), and more held layers by 0.01 eV (0.6%), where the percentages are of those energies' mean size. In rev-vdW-DF2 3.5% of the bulk crystal's phonon modes are imaginary, down to 125i cm⁻¹, so it may distort, though this slab didn't. By that functional's static energies this ending would take up more N wherever the film is stable, so a lone fragment here binds to a face that would probably be partly covered. Vibrations are taken on a rigid slab, so by the reduced mass the stretch of a bond to one of its N, other than H's, can be a quarter or more too low. The film is taken to be this form of the crystal, though it may grow in another, or be amorphous.", "method": "Plane-wave PAW DFT in our DFT code. rev-vdW-DF2 made the structures and vibrations, from starts that learned potentials proposed, and r²SCAN+rVV10, optB88-vdW and RPBE are single points on those structures. optB88-vdW is close kin to rev-vdW-DF2, so their agreement shows little, and RPBE has no dispersion, so it binds large fragments too weakly. A star marks what is adsorbed. Each fragment is alone in its cell on a clean face, where a film that grows is crowded and rough. Energies are electronic, with no zero-point energy unless they say so. The slab is Mo108N54, with its lowest 108 atoms held, in a cell of 1.62 nm² by 27.5 Å, with a dipole correction. Its k-mesh is 2×2 shifted for structures and 2×2 shifted for energies, which are extrapolated from a Gaussian smearing of 0.2 eV. Each energy had a search for lower electronic states. rev-vdW-DF2's also tested for a magnet, and the other methods have spin only where it found one. Wavenumbers are with the slab held still, so by the reduced mass the stretch of a bond to one of its atoms is too low, by up to about half where that atom is much the lighter. Reactants and products are each at their lowest found, and apart, from runs that aren't among those timed here. Atoms count as bonded within 1.22 times the sum of their covalent radii plus 0.1 Å, and hollows of different stacking aren't told apart.", "search": "The learned potential PET-MAD began 18 scans and 40 guesses with the bonds half made, and refined the lowest, which it also tried at 24 other places. Another learned potential climbed from 32 copies of the lowest tops. DFT tried 1 of the lowest paths, and a lower one may exist. Moves between sites and conformers are taken to be faster than the step. One calculator jumped between all these structures, which is the likely cause of any warning on its trajectory's energy.", "known_errors": ["Against 15 barriers of small molecules on Ru, Rh, Ir and NiAl, derived from measurements (three are those of functionals that match molecular beams, one of them RPBE), the mean absolute error was 0.41 eV (46% of the mean size) in rev-vdW-DF2, 0.50 (55%) in r²SCAN+rVV10, 0.35 (39%) in optB88-vdW and 0.16 (18%) in RPBE. On average rev-vdW-DF2 put the 7 from the gas 0.56 eV (77%) too low, the 5 splittings on the surface 0.29 eV (31%) too low and the 3 recombinations 0.28 eV (22%) too high. In rev-vdW-DF2, 29 differences between them of over 0.2 eV (0.87 on average) were 58% off, and 86% had the right sign. So rev-vdW-DF2 missed our pass mark (0.2 eV and 25%, with differences under 50% off and 85% right in sign). RPBE met it. Trends between faces are barely tested. No measured case had a halogen, a precursor or a large ligand, or was on Mo or a silicide.", "In all 26 whole reactions that were checked against tabulated enthalpies (of metal halides, carbonyls and RuO₄), all four methods put the way from the gaseous precursor to the film too far uphill, by a mean 1.6 to 1.9 eV a molecule (47% to 57% of the mean size). Their spread doesn't show this error, and how it's shared among the steps is unknown.", "A random 162 steps were searched again on PET-MAD alone, about three times as hard and from another seed. In rev-vdW-DF2 its top was over 0.1 eV lower (about 14% of a typical barrier) in 24, and that much higher in 11. Only 10 of the lower ones were converged saddles that lead to the products, and those were at most 0.5 eV lower.", "As a test of the program alone, VASP made r²SCAN+rVV10 single points on the same structures for 1099 steps of smaller fragments without spin. Its barriers differed from our DFT code's by a mean 0.004 eV (0.6% of their mean size), and by at most 0.03."], "outcome": "The top is a saddle that was converged on DFT's forces, with a negative curvature along its mode. DFT relaxations from its two sides gave the structures before and after it. Those could stop at 0.05 eV/Å, so either may be a shelf and no true minimum.", "top_above_the_reactants_eV": {"rev-vdW-DF2": 0.17, "r²SCAN+rVV10": 0.16, "optB88-vdW": 0.15, "RPBE": 0.13, "range": "0.04 eV, 26% of their mean size (0.02 eV without RPBE)"}, "reaction_energy_eV": {"rev-vdW-DF2": -0.9, "r²SCAN+rVV10": -0.91, "optB88-vdW": -0.92, "RPBE": -1.09, "range": "0.19 eV, 20% of their mean size (0.02 eV without RPBE)", "signs": "agree"}, "rates": {"about": "By transition-state theory, at kT/h over the highest in free energy of the top and the two sides, with no tunnelling, diffusion or count of equivalent paths. Where two fragments meet, a constant is per site, and is to be multiplied by both coverages. The adsorbate's atoms vibrate harmonically on a rigid slab, with imaginary modes and those under 50 cm⁻¹ raised to that, which understates the entropy of what is loosely bound.", "°C": [200, 300, 400], "forward": {"rev-vdW-DF2_zero_point_change_to_the_top_eV": -0.06, "rev-vdW-DF2_prefactor_over_the_top_at_300_°C_per_s": "5.7e+12", "log10_rate_constant_per_s": {"rev-vdW-DF2": [11.5, 11.7, 11.9], "r²SCAN+rVV10": [11.7, 11.9, 12.0], "optB88-vdW": [11.7, 11.9, 12.1], "RPBE": [11.9, 12.1, 12.2], "range": [0.4, 0.4, 0.3], "range_without_RPBE": [0.2, 0.2, 0.2]}}, "backward": {"rev-vdW-DF2_zero_point_change_to_the_top_eV": -0.06, "rev-vdW-DF2_prefactor_over_the_top_at_300_°C_per_s": "2.0e+12", "log10_rate_constant_per_s": {"rev-vdW-DF2": [1.5, 3.4, 4.7], "r²SCAN+rVV10": [1.5, 3.4, 4.7], "optB88-vdW": [1.5, 3.4, 4.7], "RPBE": [-0.1, 2.0, 3.6], "range": [1.6, 1.4, 1.1], "range_without_RPBE": [0.0, 0.0, 0.0]}}}, "in_rev-vdW-DF2": {"apart": {"Mo(N(CH3)2)3(NH3)*": "Mo to 4 Mo; N to 1 Mo (×3)", "Mo(N(CH3)2)2(NH3)*": "Mo to 4 Mo; N to 1 Mo (×2)", "N(CH3)2*": "N to 2 Mo"}, "along_the_path": {"before": {"eV_against_the_top_on_the_structures_mesh": -0.2, "parting_Mo1–N15_Å": 2.19, "bonded": "Mo to 4 Mo; N to 1 Mo (×3)"}, "top": {"eV_against_the_top_on_the_structures_mesh": 0.0, "parting_Mo1–N15_Å": 2.66, "bonded": "Mo to 4 Mo; N to 1 Mo (×3)"}, "after": {"eV_against_the_top_on_the_structures_mesh": -0.27, "parting_Mo1–N15_Å": 3.23, "bonded": "Mo to 4 Mo; N to 1 Mo (×3)"}}, "at_the_top": {"bonds_to_the_slab_Å": {"Mo1–Mo(s)": [2.33, 2.79, 2.8, 3.1], "N6–Mo(s)": [2.19], "N15–Mo(s)": [2.2], "N24–Mo(s)": [2.19]}, "own_bonds_Å": {"Mo1–N6": 2.19, "C2–N6": 1.47, "N6–C7": 1.47, "C11–N15": 1.45, "N15–C16": 1.45, "Mo1–N24": 2.18, "C20–N24": 1.47, "N24–C25": 1.47, "Mo1–N29": 2.32}, "bader_charge_e": -0.71, "bader_charges_e": {"Mo1": 0.91, "C2": 0.3, "N6": -1.09, "C7": 0.32, "C11": 0.3, "N15": -1.06, "C16": 0.28, "C20": 0.31, "N24": -1.09, "C25": 0.31, "N29": -1.04}, "work_function_eV": {"clean": 4.16, "with_it": 2.97}, "d_band_centre_of_the_bonded_atoms_when_clean_eV": -0.31, "largest_move_of_a_slab_atom_Å": 0.42, "wavenumbers_cm-1": "63i 52 84 89 93 117 129 148 160 177 186 191 196 202 212 228 237 252 267 273 279 282 292 306 309 318 326 346 365 457 462 474 499 505 505 559 900 902 907 998 999 1004 1025 1052 1060 1062 1093 1099 1101 1114 1117 1121 1165 1177 1179 1327 1352 1366 1366 1386 1387 1401 1408 1410 1411 1415 1419 1422 1428 1433 1436 1448 1457 1580 1601 2522 2616 2825 2831 2832 2833 2835 2841 2870 2874 2896 2900 2915 2958 2967 2978 3003 3073 3313 3425 3449", "structure_Å": "Mo1 0.00 0.00 1.68; C2 -1.69 -2.23 2.72; H3 -2.17 -3.21 2.53; H4 -2.39 -1.44 2.39; H5 -1.55 -2.14 3.82; N6 -0.41 -2.12 2.02; C7 0.48 -3.12 2.63; H8 -0.02 -4.11 2.65; H9 1.41 -3.23 2.06; H10 0.74 -2.86 3.68; C11 3.35 -1.14 2.45; H12 3.69 -1.12 3.51; H13 4.32 -1.24 1.86; H14 2.76 -2.06 2.31; N15 2.63 0.05 2.07; C16 3.49 1.17 2.35; H17 3.06 2.14 2.03; H18 4.50 1.03 1.85; H19 3.73 1.29 3.43; C20 -1.67 2.27 2.73; H21 -2.10 3.28 2.55; H22 -2.40 1.53 2.40; H23 -1.53 2.17 3.83; N24 -0.39 2.11 2.02; C25 0.55 3.05 2.65; H26 0.13 4.07 2.66; H27 1.50 3.09 2.10; H28 0.78 2.77 3.70; N29 0.32 -0.01 3.98; H30 -0.09 0.77 4.50; H31 1.34 0.09 3.98; H32 0.07 -0.87 4.46; Mo(s) -2.41 0.00 -0.27; Mo(s) 1.69 0.00 0.07; Mo(s) -0.41 -2.05 -0.17; Mo(s) -0.42 2.06 -0.16"}}, "notes": ["Whatever has over nine atoms other than H is in a wider cell than the rest. Each energy is taken against its own cell's clean slab."], "run_times": ["a search for a fragment's poses with the learned potential PET-MAD (194 atoms): 1,858 s on 16 vCPUs (Intel Xeon).", "a search for a step's saddles with the learned potential PET-MAD (194 atoms): 3,004 s on 16 vCPUs (Intel Xeon).", "rev-vdW-DF2 search for a saddle and its ends in our DFT code, with the learned potential PET-MAD choosing the steps (194 atoms): 2,007 s on 16 vCPUs (AMD EPYC).", "rev-vdW-DF2 relaxation of a slab in our DFT code (162 atoms): 446 s on 16 vCPUs (Intel Xeon).", "rev-vdW-DF2 single point on a slab in our DFT code, with a search for lower electronic states, 3 runs (162 to 194 atoms): 73 to 869 s each on 16 vCPUs (AMD EPYC, Intel Xeon).", "r²SCAN+rVV10 single point on a slab in our DFT code, with a search for lower electronic states, 2 runs (162 to 194 atoms): 229 to 396 s each on 16 vCPUs (AMD EPYC).", "optB88-vdW single point on a slab in our DFT code, with a search for lower electronic states, 2 runs (162 to 194 atoms): 88 to 113 s each on 16 vCPUs (AMD EPYC, Intel Xeon).", "RPBE single point on a slab in our DFT code, with a search for lower electronic states, 2 runs (162 to 194 atoms): 68 to 86 s each on 16 vCPUs (AMD EPYC).", "searches for saddles and their ends with a learned potential, and not DFT (194 atoms): 34 s on one shared H100.", "rev-vdW-DF2 force constants of an adsorbate by finite differences in our DFT code, 6 runs (194 atoms): 1,557 to 3,596 s each on 16 vCPUs (AMD EPYC, Intel Xeon)."]}